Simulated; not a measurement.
{"formula": "SrMg2Sb2", "space_group": "P-3m1", "property": "point defect", "of": {"defect": "interstitial Mg"}, "method": {"name": "DD-RSH-CAM supercell at one k-point, with the atoms held where r²SCAN+rVV10 left them after a search in PBEsol, and corrected for its size", "program": "VASP 6.6.1, with our DFT code for the band gap and the permittivities, and pydefect 0.10.1 for the correction"}, "notes": ["Charges from +2 to 0 were calculated, in a supercell of 50 atoms whose images lie 11.3 Å apart. There, at one mean-value k-point, away from Γ, VASP relaxed six defect structures with PBEsol, and then, with r²SCAN+rVV10, the best at each charge that the defect held. A relaxation stops, often at its first step in the second functional, once it is predicted to gain under 4 meV more in the first or 8 meV in the second, and that gain is counted. One that runs out of steps may have up to 50 meV left. The size correction (after Kumagai and Oba) uses a static permittivity of 13.2 to 14.6 by axis.", "Only its likeliest places were calculated, so a lower one may have been missed. Only the nearest neighbours are listed, so longer bonds may be left out.", "The remaining notes are on the crystal's structure and ground state.", "The gap in r²SCAN+rVV10 is typically 20 to 30% too narrow, by our tests.", "With spin–orbit coupling a gap in r²SCAN+rVV10 is usually too narrow, so it needn't be nearer the real one than the gap without."], "caution": "Some of these results are doubtful; see the notes after them.", "structure": {"cell": {"a": 4.708, "c": 7.821}, "sites": [["Sr", "1a", 0, 0, 0], ["Mg", "2d", "1/3", "2/3", 0.3723], ["Sb", "2d", "1/3", "2/3", 0.7429]], "relaxed_in": "r²SCAN+rVV10", "starting_structure": "a measured one from the Crystallography Open Database"}, "values": {"host_band_gap_eV": 1.61, "stable_charges": [2, 1, 0], "further_charges_may_be_stable": true, "transition_levels": [{"charges": "+2/+1", "above_valence_band_eV": null, "below_conduction_band_eV": null}, {"charges": "+1/0", "above_valence_band_eV": null, "below_conduction_band_eV": null}]}, "ground_state": {"method": "r²SCAN+rVV10", "program": "our DFT code", "energy_above_hull_meV_per_atom": 0, "magnetic_order": "none"}, "notes_on_the_results": {"notes": ["VASP then ran DD-RSH-CAM on three of the defect's structures and on the perfect cell, with the atoms held. Those are the states that were stable in r²SCAN or might become so, and the hybrid hasn't tested any other charge. The valence-band top is the perfect cell's highest level, moved by r²SCAN's step from its k-point to the true top, and the gap of 1.6 eV is DD-RSH-CAM's by our DFT code. These values leave out spin–orbit coupling, which narrows the ground state's gap by 0.21 eV. DD-RSH-CAM's share of exact exchange falls from 100% at short range to 12% at long range, which is the inverse of the crystal's electronic permittivity, and is half way between at 0.4 Å.", "A carrier is widely spread in the hybrid. In so small a cell its exchange with itself and the size correction then make its level too deep, so that isn't settled.", "As the Fermi level rises through the gap, the defect's charge goes from +2 to +1, then 0. (+2/+1) isn't settled, and came out 0.93 eV above the valence-band top and 0.68 eV below the conduction-band bottom. (+1/0) isn't settled, and came out 1.23 eV above the valence-band top and 0.38 eV below the conduction-band bottom. No negative state was found to be stable in the gap.", "Counting from the valence-band top, the study from r²SCAN+rVV10's energies, in HSE06's gap of 1.5 eV, has (+2/+1) at 0.83 eV; (+1/0) at 1.13 eV. That puts (+2/+1) 0.67 eV and (+1/0) 0.37 eV below HSE06's conduction-band bottom.", "At a charge of +2, it has 6 Mg at 3.08 Å, 6 Sb at 3.19 to 3.23 Å and 2 Sr at 3.95 to 3.98 Å. At a charge of +1, with one unpaired electron and 37% of the atoms' spin on one Mg, it has 6 Mg at 3.07 Å, 6 Sb at 3.24 Å and 2 Sr at 3.93 Å. At a charge of 0, it has 6 Mg at 3.03 to 3.07 Å, 6 Sb at 3.26 Å and 2 Sr at 3.89 Å.", "At a charge of +1 and 0 a carrier has a wide orbital, which in so small a cell gains up to 0.19 eV too much by exchange with itself, so it may be bound that much less.", "No run was made at a negative charge, since the search stops where PBEsol shows no level of the defect's own for more electrons, so such a state isn't ruled out."], "on_the_method": {"known_error": "This sort of defect wasn't checked systematically, but donors' levels deeper than 0.1 eV were 0.4 eV from measured ones on average, and anion vacancies' 0.2 eV."}}, "run_times": {"this_property": ["Our DFT code, r²SCAN DFPT permittivity and Born charges with their ground state (5 atoms, 144 k-points, further k-points of its own for the field's response): 35 s on 4 vCPUs (AMD EPYC 9R45).", "Our DFT code, RPA@r²SCAN dielectric matrix at one q-point with its ground state (5 atoms, 4 k-points, 626 empty bands, 150 eV screening cutoff): 13 s on 16 vCPUs (AMD EPYC).", "Our DFT code, DD-RSH-CAM single point (5 atoms, 144 k-points): 15 s on 16 vCPUs (AMD EPYC).", "Our DFT code, DD-RSH-CAM's screened stand-in single point with band energies (5 atoms, 144 k-points, bands at 1 k-point): 23 s on 16 vCPUs (AMD EPYC).", "Our DFT code, r²SCAN single point, 2 runs (5 atoms): 5 s (75 k-points) and 7 s (288 k-points) on 4 vCPUs (AMD EPYC).", "Our DFT code, r²SCAN single point with band energies, 2 runs (5 atoms, 75 k-points): 6 s (bands at 22 k-points) and 9 s (bands at 68 k-points) on 4 vCPUs (AMD EPYC).", "Our DFT code, HSE06 single point with band energies (5 atoms, 144 k-points, bands at 1 k-point): 16 s on 16 vCPUs (AMD EPYC).", "Our DFT code, r²SCAN single point with band energies (5 atoms, 144 k-points, bands at 4 k-points): 3 s on 4 vCPUs (AMD EPYC).", "Our DFT code, r²SCAN DFPT Γ-point phonons, permittivity and Born charges with their ground state (5 atoms, 144 k-points, 405-point k-mesh for the density and further k-points of its own for the field's response): 48 s on 16 vCPUs (Intel Xeon).", "pydefect, finite-size charge corrections, 8 runs: 2 to 3 s each on 4 vCPUs (AMD EPYC), summing to 20 s.", "Its runs, timed or not, include those on the perfect crystal, and the semilocal search for the defect's structures."]}}